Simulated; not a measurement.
{"formula": "Rb3NaV2Br9", "space_group": "C2/m", "property": "magnetic ground state among collinear orders", "method": {"name": "r²SCAN+U+rVV10 (U = 1 eV on V)", "program": "dft", "known_error": "On oxides and halides with a U in our tests, it told rightly whether a magnet has a net moment or is an antiferromagnet in 158 of 184, missed measured ordered moments by 0.3 μB on average, and gave an order to 10 of 11 that really have none. Its competing phases and elements may have used any of our builds. Put on one zero, their energies agreed within 0.13 meV per atom in nine of ten, but about one magnetic run in fifty ended in another state."}, "notes": ["The moments are spins alone, and a site's is that within a sphere whose radius is about 0.4 of its atom's shortest bond.", "A label such as Br1 counts that element's sites, in the structure's order.", "In our tests on five chlorides and bromides, the gap in r²SCAN with a U was up to 1.5 eV too narrow.", "With a U, an order of the d orbitals can distort a crystal far more than it really does."], "caution": "Some of these results are doubtful; see the notes after them.", "structure": {"cell": {"a": 12.93, "b": 7.538, "c": 9.259, "beta": 90.49}, "sites": [["Rb", "2a", 0, 0, 0], ["Rb", "4i", 0.3325, 0, 0.342], ["Na", "2c", 0, 0, 0.5], ["V", "4i", 0.3349, 0, 0.8352], ["Br", "2b", 0, 0.5, 0], ["Br", "4e", 0.25, 0.25, 0], ["Br", "4i", 0.1729, 0, 0.6822], ["Br", "8j", 0.0863, 0.2589, 0.3203]], "relaxed_in": "r²SCAN+U+rVV10 (U = 1 eV on V)", "starting_structure": "a calculated one from the Alexandria database"}, "values": {"magnetic_order": "antiferromagnetic", "kind_of_order_is_decided_in_this_method": false, "net_moment_μB_per_formula_unit": 0.0, "site_moments_μB": {"V": [2.21, -2.21], "Br1": [0.03, -0.03]}, "list_of_orders": [{"order": "spins opposed in 1/3 of the V–V pairs at 5.31 Å and 2/3 at 7.55 Å", "energy_meV_per_magnetic_atom": -3.4}, {"order": "the ground state's order (spins opposed in 2/3 of the V–V pairs at 5.31 Å and 1/3 at 7.55 Å)", "energy_meV_per_magnetic_atom": -1.8}, {"order": "parallel spins", "energy_meV_per_magnetic_atom": 0}, {"order": "spins opposed in 2/3 of the V–V pairs at 5.31 Å and 2/3 at 7.55 Å", "energy_meV_per_magnetic_atom": 0.2}, {"order": "spins opposed in all of the V–V pairs at 5.31 Å and none at 7.55 Å", "energy_meV_per_magnetic_atom": 11.7}]}, "ground_state": {"method": "r²SCAN+U+rVV10", "program": "dft", "energy_above_hull_meV_per_atom": 47}, "notes_on_the_results": {"notes": ["By their coarse meshes of k-points, the list's energies can be several meV off.", "The crystal's relaxation began in space group P-3m1 with 15 atoms in the primitive cell, and didn't keep that symmetry.", "The magnetic order is undecided, since a last start reached a state below the one that is given, and no other orders were tried there. Spins are parallel out to 5.23 Å, and opposed in all of the V–V pairs at 5.33 Å and in all at 7.48 Å. The pairs that Br bridges at over 140° are V–Br–V at 5.23 Å (180°), all parallel; and V–Br–V at 5.33 Å (180°), all opposed.", "This is the lowest state, but for one that is told of below, found from 13 collinear starts. The list's distances and energies, per V, are from rougher runs with fewer k-points, on the structure relaxed from parallel spins. With the two compared states relaxed and with the full k-points, this state lies 7.0 meV per V below parallel spins. The order that is lowest in the list ends 0.9 meV per V above this one. The list leaves out further states, from +0.2 up.", "Relaxed from bonds that are long and short in turn from ion to ion, which the starting structure's symmetry forbids, the crystal reaches a state with parallel spins that lies 3.8 meV per V below the state that is given. That shifts atoms by up to 0.42 Å, and the gain includes any tilts or other moves that come with it. So it would distort, and the values are the undistorted crystal's.", "The electrons with a U may settle in several states, and this is the lowest that a search found in this cell. The orbitals with a U have less symmetry than the starting structure, and the atoms were free to follow."]}}